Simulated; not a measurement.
{"subject": "MgZnO₂ with Al on 6.25% of the Zn sites (1.3×10²¹ cm⁻³)", "series": ["Dopants on 6.25% of the Zn sites of MgZnO₂ (1.3×10²¹ cm⁻³)", "Al on Zn in MgZnO₂"], "host": {"name": "MgZnO₂", "space_group": "Pmc2_1", "conventional_vectors_ang": {"a": [-3.265, 0.0, 0.0], "b": [0.0, 5.614, 0.0], "c": [0.0, 0.0, -5.153]}, "about": "Its lattice was relaxed beforehand in our DFT code, with r²SCAN. It's an ordered model of an alloy whose real crystals are usually disordered.", "conduction_edge_at": "Γ", "valence_edge_at": "Γ"}, "cell": {"about": "One neutral dopant in a periodic cell with the undoped lattice, so the dopants form an ordered array, all of them substitutional, with no pairs, clusters or compensating defects. It doesn't show whether so much can be dissolved, or how much of it would be active in a real sample. In particular, one neutral dopant can't form a negative DX centre by taking another's electron.", "formula": "Mg16Zn15O32Al", "nearest_dopants_apart_ang": 10.0, "vectors_ang": [[6.529, 5.614, 5.153], [-6.529, -5.614, 5.153], [6.529, -5.614, -5.153]]}, "structure": {"method": "r²SCAN in VASP 6.6.1 (our patched build), on a k-mesh of 3×3×3, through Γ, with our own optimiser. PBEsol first relaxed 6 starts with no symmetry in a cell of 64 atoms: the dopant on its site, with its neighbours moved out or in, with a bond broken in either of two ways, and shaken. r²SCAN then relaxed the lowest few there, each with the symmetry that it nearly had, and the best once more with no symmetry and a bond stretched. A form with less symmetry is taken only if it's lower by about 0.03 eV. In r²SCAN, a dopant whose valence differs from the replaced atom's began with a moment, and unless one is given lost it, or was lower without it. A hybrid's own relaxation, which wasn't run, might trap a carrier that this leaves free.", "site": "Zn site, beside 4 O", "point_group": "m", "keeps_the_site's_symmetry": true, "dopant's_move_ang": 0.01, "bonds_ang": ["O 1.789", "O 1.794", "O 1.794", "O 1.797"], "the_replaced_atom's_bonds_ang": ["O 1.972", "O 1.983", "O 1.983", "O 1.991"], "atoms_near_the_dopant_ang": ["Al 0.000 0.000 0.000", "O 0.000 1.710 0.525", "O -1.468 -0.865 0.562", "O 1.468 -0.865 0.562", "O 0.000 -0.018 -1.796", "O 0.000 -0.004 3.153", "Mg -1.632 -0.911 -2.566", "Mg 1.632 -0.911 -2.566", "Mg -1.630 -0.904 2.586", "Mg 1.630 -0.904 2.586", "Zn 0.000 1.894 -2.569", "Zn 0.000 1.877 2.601", "Mg -1.634 2.782 0.014", "Mg 1.634 2.782 0.014", "Mg -1.619 -2.817 0.010", "Mg 1.619 -2.817 0.010", "Zn 3.279 0.015 0.002", "Zn -3.279 0.015 0.002", "O -1.625 -2.769 -1.954", "O 1.625 -2.769 -1.954", "O 0.000 -3.722 0.600", "O -1.626 2.818 -1.952", "O 1.626 2.818 -1.952", "O 3.255 -0.008 -1.977", "O -3.255 -0.008 -1.977", "O 3.263 1.883 0.597", "O -3.263 1.883 0.597"]}, "lattice_strain": {"method": "r²SCAN in VASP 6.6.1 (our patched build): the doped cell's stress, less the undoped cell's and corrected for the plane waves' cutoff and the forces left on its atoms, over the host's stiffness. This is the strain that would free the cell, to first order, averaged over the dopant's orientations. It includes the free carriers' own effect. The bands below are at the undoped lattice, and the gap's further change is the undoped host's under this strain, in r²SCAN.", "known_error": "Against measured lattices, for 17 dopants in Si, Ge, diamond, GaAs, GaSb and two oxides, the median error in the strain over the dopants' density was 0.25 Å³, or 9%, with every sign right, which passed our check. In those oxides, Nb's in SrTiO₃ was 1% too large, and Sn's in In₂O₃ 37% too small. It has no layered host.", "mean_linear_strain_percent": 0.017, "by_axis_percent": {"along a": -0.016, "along b": -0.001, "along c": 0.066}, "linear_strain_over_the_dopants'_density_ang3": 0.12, "gap's_further_change_eV": -0.003}, "bands": {"method": "Each method is a self-consistent run in VASP 6.6.1 (our patched build) on the structure above, with a Gaussian smearing of 0.08 eV and no spin–orbit coupling. Our own script unfolds its orbitals by projecting them on the host's Bloch states. A doped cell's band edge is where most of the weight of the host's edge state has gone, so the dopant's own states may lie in the gap beyond it. Where the dopant splits degenerate states, an edge or valley is the mean of those that fold onto one k-point of the cell. Changes are from the same cell with no dopant, and an edge's own shift is against the mean potential at the cores of the host's atoms beyond the dopant's neighbours. A share on an atom is that of the weight within all the atoms' spheres. Carriers count as free where over half of their orbital (or 35%, if that gives a whole number of them) lies on the host's few states nearest the edge, or nearly all on its nearest dozen, and the edge itself holds some. Two filled orbitals that share one such state evenly count as one. The plane waves reach 430 eV, with the PAW files Al_GW, Mg_GW, O_GW and Zn_GW. The undoped host's Fermi surface for that many carriers comes from fine k-meshes of its primitive cell, in the same method, at 0 K, and gives the rigid bands' values. The unfolded band's shift and slope at one pair of k-points then give the values with the dopant, and those with the same carriers in a uniform background in its place. Those points lie away from the array's Bragg planes, on HSE06's surface for the nearest of 0.5, 1, 2 or 3 carriers in the cell. An ordered array also slows an orbital just by mixing in the host's states that it folds nearby, as a random alloy wouldn't. So the slope is divided by that which the same mixture of up to 14 of the nearest would have in the rigid bands. The Fermi level and the edges keep the array's repulsion between those states, except among nearly level ones, whose mean is taken. The optical mass is ne²/ε₀ωp², with ωp unscreened, so a measured plasma edge lies lower by about √ε∞. It has no enhancement by phonons. None of these functionals has the carriers' dynamical screening, which narrows a real doped crystal's gap, and only the hybrid has part of their exchange. The absorption edge is the lowest vertical transition that the carriers don't block, whether or not it's allowed, with no excitons or band tails. The band that holds no carriers is taken to shift as its edge does. The array folds host states near the conduction edge onto each other, and the dopant's self-consistent potential mixes them. The scattering potential is the root-mean-square matrix element between those that first become nearly level, about 1.26 eV from the edge and 0.74 Å⁻¹ apart, times the cell's volume. Where a second band is nearly level at the same wavevector, the mean includes the element with it too, which may be zero by symmetry. In the Born approximation the rate of scattering between them goes as its square. It isn't a mobility, and says nothing of scattering between other states. It's left out where the dopant mixes them strongly with further levels.", "known_error": "The masses missed our check against measured plasma energies: for 10 pairs of host and dopant, HSE06's median error was 32%, and the meta-GGAs' 19 to 34%. In HSE06, Mo in In₂O₃ got no mass, and counts as a miss. P in Ge was within 1%, Sn in In₂O₃ about 10% too light, C in GaAs 45% too heavy, and Nb in SrTiO₃ 65% too light. Two labs' masses for Al in ZnO themselves differ by a factor of 1.8. The rise of the absorption edge, or of the Fermi level over the valence edge, missed our check: for 10 donors in oxides and GaN, HSE06's was always above the measured one, by a median of 0.24 eV, or 82%, and the meta-GGAs' by 0.23 to 0.29 eV. It had the right order in 39 of the 41 pairs of one lab's samples that differ by over 0.05 eV. The gap's narrowing by carriers missed our check: for Si in β-Ga₂O₃ and Zn in GaAs, HSE06 gave only about 12% of that inferred from measurements, and the meta-GGAs about 5%. In our tests on F in ZnO and Al in Si, a cutoff of 620 eV with finer grids moved the meta-GGAs' change of gap, Fermi level and mass by at most 1%. For Al in 54 atoms of Si, a finer k-mesh moved HSE06's by 3%, 1% and under 1%. The array's shape matters. For 147 dopants in two shapes of cell, scaled to one concentration, r²SCAN's change of gap differed by a median of 0.012 eV (28% of it), and for one in ten by over 0.04 eV, or more than its own size. Between two shapes of cell, for 120 donors and acceptors in r²SCAN, the dopant's effect on the Fermi level differed by a median of 0.006 eV (2% of its depth), and for one in ten by over 0.04 eV (9%). Its effect on the mass differed by under 4% of the mass for nine in ten.", "HSE06, a screened hybrid": {"k_mesh": "2×2×2, shifted off Γ", "spin": "It was run without spin.", "outcome": "Each dopant gives 1 free electron to the host's conduction band, or 1.3×10²¹ cm⁻³.", "undoped_gap_eV": 3.844, "gap_change_eV": -0.156, "conduction_edge": {"shift_eV": -0.196, "weight_kept_percent": 100, "on_the_dopant_percent": 1.2}, "valence_edge": {"shift_eV": -0.04, "weight_kept_percent": 89, "on_the_dopant_percent": 0.0}, "free_electrons": {"with_the_dopant": {"fermi_level_above_the_conduction_edge_eV": 1.135, "fermi_level_above_the_valence_edge_eV": 4.823, "absorption_edge's_rise_eV": 0.992, "optical_mass_in_electron_masses": 0.475, "unscreened_plasma_energy_eV": 1.96}, "undoped_in_a_uniform_background": {"gap_change_eV": -0.164, "fermi_level_above_the_conduction_edge_eV": 1.144, "absorption_edge's_rise_eV": 0.993, "optical_mass_in_electron_masses": 0.473, "unscreened_plasma_energy_eV": 1.96}, "undoped_with_rigid_bands": {"fermi_level_above_the_conduction_edge_eV": 1.103, "absorption_edge's_rise_eV": 1.116, "optical_mass_in_electron_masses": 0.488, "optical_mass_by_axis": {"along a": 0.479, "along b": 0.496, "along c": 0.488}, "unscreened_plasma_energy_eV": 1.93, "states_at_the_fermi_level_per_eV_cm3": 2.2e+21}}, "band_at_the_fermi_surface": {"slope_over_the_undoped_band's": 1.03, "with_only_the_seven_nearest_put_down_to_the_array": 1.03, "with_the_array's_own_slowing": 1.02, "weight_kept_percent": 99, "on_the_dopant_percent": 0.8, "mostly_in_its_shell": "s", "on_the_replaced_atom_when_undoped_percent": 1.9}, "scattering_potential_for_electrons_eV_ang3": 15.0}, "r²SCAN, a meta-GGA": {"k_mesh": "3×3×3, through Γ", "spin": "It was run without spin.", "outcome": "Each dopant gives 1 free electron to the host's conduction band, or 1.3×10²¹ cm⁻³.", "undoped_gap_eV": 2.658, "gap_change_eV": -0.02, "conduction_edge": {"shift_eV": -0.055, "weight_kept_percent": 100, "on_the_dopant_percent": 1.1}, "valence_edge": {"shift_eV": -0.035, "weight_kept_percent": 88, "on_the_dopant_percent": 0.0}, "free_electrons": {"with_the_dopant": {"fermi_level_above_the_conduction_edge_eV": 1.091, "fermi_level_above_the_valence_edge_eV": 3.729, "absorption_edge's_rise_eV": 1.081, "optical_mass_in_electron_masses": 0.506, "unscreened_plasma_energy_eV": 1.9}, "undoped_in_a_uniform_background": {"gap_change_eV": -0.03, "fermi_level_above_the_conduction_edge_eV": 1.101, "absorption_edge's_rise_eV": 1.082, "optical_mass_in_electron_masses": 0.504, "unscreened_plasma_energy_eV": 1.9}, "undoped_with_rigid_bands": {"fermi_level_above_the_conduction_edge_eV": 1.096, "absorption_edge's_rise_eV": 1.106, "optical_mass_in_electron_masses": 0.505, "optical_mass_by_axis": {"along a": 0.496, "along b": 0.516, "along c": 0.505}, "unscreened_plasma_energy_eV": 1.9, "states_at_the_fermi_level_per_eV_cm3": 2.3e+21}, "rigid_bands'_change_with_spin_orbit_coupling": {"fermi_level's_depth_eV": 0.0, "optical_mass_percent": 0}}, "band_at_the_fermi_surface": {"slope_over_the_undoped_band's": 1.0, "with_only_the_seven_nearest_put_down_to_the_array": 1.0, "with_the_array's_own_slowing": 1.0, "weight_kept_percent": 99, "on_the_dopant_percent": 0.7, "mostly_in_its_shell": "s", "on_the_replaced_atom_when_undoped_percent": 1.9}, "scattering_potential_for_electrons_eV_ang3": 15.0}, "TASK, a meta-GGA made for band gaps": {"k_mesh": "3×3×3, through Γ", "spin": "It was run without spin.", "outcome": "Each dopant gives 1 free electron to the host's conduction band, or 1.3×10²¹ cm⁻³.", "undoped_gap_eV": 3.779, "gap_change_eV": -0.073, "conduction_edge": {"shift_eV": -0.101, "weight_kept_percent": 100, "on_the_dopant_percent": 0.9}, "valence_edge": {"shift_eV": -0.028, "weight_kept_percent": 88, "on_the_dopant_percent": 0.0}, "free_electrons": {"with_the_dopant": {"fermi_level_above_the_conduction_edge_eV": 1.021, "fermi_level_above_the_valence_edge_eV": 4.727, "absorption_edge's_rise_eV": 0.956, "optical_mass_in_electron_masses": 0.514, "unscreened_plasma_energy_eV": 1.88}, "undoped_in_a_uniform_background": {"gap_change_eV": -0.095, "fermi_level_above_the_conduction_edge_eV": 1.032, "absorption_edge's_rise_eV": 0.945, "optical_mass_in_electron_masses": 0.511, "unscreened_plasma_energy_eV": 1.89}, "undoped_with_rigid_bands": {"fermi_level_above_the_conduction_edge_eV": 1.021, "absorption_edge's_rise_eV": 1.029, "optical_mass_in_electron_masses": 0.515, "optical_mass_by_axis": {"along a": 0.502, "along b": 0.531, "along c": 0.513}, "unscreened_plasma_energy_eV": 1.88, "states_at_the_fermi_level_per_eV_cm3": 2.3e+21}}, "band_at_the_fermi_surface": {"slope_over_the_undoped_band's": 1.0, "with_only_the_seven_nearest_put_down_to_the_array": 1.0, "with_the_array's_own_slowing": 1.0, "weight_kept_percent": 99, "on_the_dopant_percent": 0.6, "mostly_in_its_shell": "s", "on_the_replaced_atom_when_undoped_percent": 2.1}, "scattering_potential_for_electrons_eV_ang3": 19.0}, "LAK, a meta-GGA made for gaps and bonding": {"k_mesh": "3×3×3, through Γ", "spin": "It was run without spin.", "outcome": "Each dopant gives 1 free electron to the host's conduction band, or 1.3×10²¹ cm⁻³.", "undoped_gap_eV": 2.852, "gap_change_eV": -0.009, "conduction_edge": {"shift_eV": -0.043, "weight_kept_percent": 100, "on_the_dopant_percent": 1.2}, "valence_edge": {"shift_eV": -0.034, "weight_kept_percent": 88, "on_the_dopant_percent": 0.0}, "free_electrons": {"with_the_dopant": {"fermi_level_above_the_conduction_edge_eV": 1.077, "fermi_level_above_the_valence_edge_eV": 3.92, "absorption_edge's_rise_eV": 1.076, "optical_mass_in_electron_masses": 0.506, "unscreened_plasma_energy_eV": 1.9}, "undoped_in_a_uniform_background": {"gap_change_eV": -0.011, "fermi_level_above_the_conduction_edge_eV": 1.086, "absorption_edge's_rise_eV": 1.083, "optical_mass_in_electron_masses": 0.504, "unscreened_plasma_energy_eV": 1.9}, "undoped_with_rigid_bands": {"fermi_level_above_the_conduction_edge_eV": 1.084, "absorption_edge's_rise_eV": 1.092, "optical_mass_in_electron_masses": 0.505, "optical_mass_by_axis": {"along a": 0.496, "along b": 0.513, "along c": 0.505}, "unscreened_plasma_energy_eV": 1.9, "states_at_the_fermi_level_per_eV_cm3": 2.3e+21}}, "band_at_the_fermi_surface": {"slope_over_the_undoped_band's": 1.0, "with_only_the_seven_nearest_put_down_to_the_array": 1.0, "with_the_array's_own_slowing": 0.99, "weight_kept_percent": 99, "on_the_dopant_percent": 0.8, "mostly_in_its_shell": "s", "on_the_replaced_atom_when_undoped_percent": 2.0}, "scattering_potential_for_electrons_eV_ang3": 15.0}, "agreement": "The methods agree on the number of free carriers. At the undoped lattice the gap narrows in HSE06, r²SCAN and TASK, and changes by no more than 0.01 eV in LAK. Against the rigid bands', the optical mass changes by no more than 8% in HSE06, r²SCAN, TASK and LAK."}, "run_times": ["PBEsol relaxation of a doped cell in VASP, 6 runs (64 atoms): 386 to 624 s each on 8 vCPUs (Intel Xeon).", "r²SCAN relaxation of a doped cell in VASP, 2 runs (64 atoms): 1,592 to 3,457 s each on 32 vCPUs (AMD EPYC, Intel Xeon).", "r²SCAN bands of the doped cell in VASP (64 atoms): 534 s on 32 vCPUs (Intel Xeon).", "r²SCAN bands of the undoped cell in VASP (64 atoms): 362 s on 32 vCPUs (Intel Xeon).", "r²SCAN bands of the undoped cell with carriers in a uniform background in VASP (64 atoms): 513 s on 32 vCPUs (Intel Xeon).", "TASK bands of the doped cell in VASP (64 atoms): 499 s on 32 vCPUs (AMD EPYC).", "TASK bands of the undoped cell in VASP (64 atoms): 498 s on 32 vCPUs (AMD EPYC).", "TASK bands of the undoped cell with carriers in a uniform background in VASP (64 atoms): 613 s on 32 vCPUs (AMD EPYC).", "LAK bands of the doped cell in VASP (64 atoms): 345 s on 32 vCPUs (AMD EPYC).", "LAK bands of the undoped cell in VASP (64 atoms): 369 s on 32 vCPUs (AMD EPYC).", "LAK bands of the undoped cell with carriers in a uniform background in VASP (64 atoms): 473 s on 32 vCPUs (AMD EPYC).", "HSE06 bands of the doped cell in VASP (64 atoms): 2,533 s on 32 vCPUs (AMD EPYC).", "HSE06 bands of the undoped cell in VASP (64 atoms): 3,772 s on 32 vCPUs (Intel Xeon).", "HSE06 bands of the undoped cell with carriers in a uniform background in VASP (64 atoms): 2,348 s on 32 vCPUs (AMD EPYC).", "r²SCAN stress of the doped cell in VASP (64 atoms): 3,486 s on 16 vCPUs (AMD EPYC).", "r²SCAN stress of the undoped cell in VASP (64 atoms): 757 s on 16 vCPUs (AMD EPYC)."]}